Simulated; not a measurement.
{"formula": "CaMn2F6", "space_group": "P4_2/mnm", "property": "effective masses", "method": {"name": "r²SCAN+U without spin–orbit coupling or phonons, as the bare bands' conductivity masses, averaged over each edge's carriers at 300 K", "program": "The DFT code and BoltzTraP2 26.3.1"}, "notes": ["A carrier's mass is the harmonic mean over directions.", "The distance to the next band is the least at one k-point, among the states within 0.1 eV of the edge.", "The moments are held in their order, which a real crystal may have lost at 300 K. Another order, even of nearly the same energy, can halve or double a heavy mass.", "Values are capped at 50 mₑ. A heavier mass is only rough, and the interpolation's noise can make it far too light.", "These masses can depend strongly on the U, and with the same U two codes differed by a quarter in one of our tests. Real carriers in such a crystal may hop as small polarons, which are left out.", "The remaining notes are on the crystal's structure and ground state.", "In our tests on five chlorides and bromides, the gap in r²SCAN with a U was up to 1.5 eV too narrow. We have tested no fluoride, whose gap may be several eV too narrow.", "r²SCAN+U can choose the wrong magnetic order, or give one to a crystal that really has none."], "caution": "Some of these results are doubtful; see the notes after them.", "values": {"electron_mass_mₑ": 0.57, "electron_masses_by_direction_mₑ": {"in the ab plane": 0.58, "along c": 0.55}, "electron_density_of_states_mass_mₑ": 0.56, "effective_density_of_conduction_states_at_300_K_per_cm3": 1.1e+19, "conduction_bottom_at": "Γ", "distance_to_the_next_conduction_band_of_its_spin_eV": 1.32, "hole_mass_mₑ": 5.6, "hole_masses_by_direction_mₑ": {"in the ab plane": 3.8, "along c": "over 50"}, "hole_density_of_states_mass_mₑ": 19, "effective_density_of_valence_states_at_300_K_per_cm3": 2e+21, "valence_top_at": "R", "distance_to_the_next_valence_band_of_its_spin_eV": 0.0}, "structure": {"cell": {"a": 4.986, "c": 10.163}, "sites": [["Ca", "2a", 0, 0, 0], ["Mn", "4e", 0, 0, 0.3328], ["F", "4f", 0.3154, 0.3154, 0], ["F", "8j", 0.3001, 0.3001, 0.3259]], "relaxed_in": "r²SCAN+U (U = 1.7 eV on Mn)", "starting_structure": "a calculated one from the Alexandria database"}, "ground_state": {"method": "r²SCAN+U", "program": "dft", "energy_above_hull_meV_per_atom": 32, "magnetic_order": "antiferromagnetic"}, "notes_on_the_results": {"notes": ["Holes, whose edge lies at R: 3.75 mₑ in the ab plane and 210 along c, with a harmonic mean of 5.58. Their density-of-states mass, with all bands and valleys, is 18.8 mₑ. Two bands of one spin meet at the edge."], "on_the_method": {"known_error": "We have no test on magnets or on bands as narrow as its holes', whose masses depend strongly on the functional and the U, and whose real carriers often hop as small polarons."}}, "run_times": {"this_property": ["r²SCAN+U single point with band energies, 5 runs (18 atoms, 144 k-points, spin-polarised): from 18 s (bands at 30 k-points) to 1.9 min (bands at 248 k-points) on 16 vCPUs (AMD EPYC), summing to 5.4 min.", "r²SCAN+U single point with band energies (18 atoms, 144 k-points, bands at 1 k-point, spin-polarised): 35 s on 4 vCPUs (AMD EPYC).", "BoltzTraP2, band interpolation and Boltzmann transport (18 atoms, 10 bands, 412 irreducible k-points): 7 s on 4 vCPUs (AMD EPYC).", "Together these used 89 vCPU-minutes."]}}